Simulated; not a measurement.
{"formula": "GaN", "space_group": "P6_3mc", "property": "the gap and the moments in a hybrid functional", "method": {"name": "a hybrid functional, starting from the crystal as relaxed in r²SCAN", "program": "dft", "settings": {"hybrid": "PBE0"}, "run_in": "PBE0", "as_run": ["The DFT code calculated the crystal as relaxed in r²SCAN, with no atom moved, in PBE0, which has 25% exact exchange at every range, with the rest of exchange and correlation from PBE."], "in_general": "Bands and any moments are made self-consistent in the hybrid from the ground state's magnetic order, with atoms held and without spin–orbit coupling. The less a crystal screens, the more exact exchange it needs. In our tests against 125 nonmagnetic solids' measured gaps, HSE06 was mostly nearer where PBE0 gave under 5 eV, which averaged 0.5 too wide. PBE0 was nearer above. Beyond 6.5 eV both fell short. The DFT code gives the levels and the moments, and our own scripts find the band edges among them."}, "notes": ["The DFT code calculated the crystal as relaxed in r²SCAN, with no atom moved, in PBE0, which has 25% exact exchange at every range, with the rest of exchange and correlation from PBE."], "structure": {"cell": {"a": 3.183, "c": 5.183}, "sites": [["Ga", "2b", "1/3", "2/3", 0], ["N", "2b", "1/3", "2/3", 0.3769]], "relaxed_in": "r²SCAN", "starting_structure": "a calculated one from the Materials Project"}, "values": {"band_gap_by_PBE0_in_eV": 3.88}, "notes_on_the_results": {"notes": ["Band gap (PBE0): 3.88 eV, direct, at Γ. r²SCAN's own gap is 2.35 eV, and direct."]}, "run_times": {"this_calculation": ["PBE0 single point (4 atoms, 245 k-points): 5 s on 16 vCPUs (Intel Xeon)."]}}